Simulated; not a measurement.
{"formula": "Cr7C3", "space_group": "Pnma", "property": "a calculation that gave no result", "of": {"calculation": "the Raman spectrum"}, "method": {"name": "the Raman spectrum, for the crystal as relaxed in r²SCAN", "program": "dft"}, "notes": ["The remaining notes are on the crystal's structure and ground state.", "r²SCAN puts the magnetic metals Cr, Fe and Co too low in energy beside many of their compounds, so one that has been made can seem unstable, most of all where that element is among its competing phases.", "r²SCAN can give a metal moments that are too large, or that the real one lacks, and can choose the wrong order."], "structure": {"cell": {"a": 4.501, "b": 6.944, "c": 11.961}, "sites": [["Cr", "4c", 0.0566, 0.25, 0.1235], ["Cr", "4c", 0.2561, 0.25, 0.7027], ["Cr", "4c", 0.2704, 0.25, 0.9141], ["Cr", "8d", 0.0485, 0.0642, 0.3103], ["Cr", "8d", 0.2527, 0.0665, 0.5171], ["C", "4c", 0.4584, 0.25, 0.063], ["C", "8d", 0.035, 0.0319, 0.8486]], "relaxed_in": "r²SCAN", "starting_structure": "a measured one from the Crystallography Open Database"}, "ground_state": {"method": "r²SCAN", "program": "dft", "energy_above_hull_meV_per_atom": 77, "magnetic_order": "antiferromagnetic"}, "notes_on_the_results": {"notes": ["The electrons, or their response, did not reach self-consistency."]}, "run_times": {"this_calculation": ["r²SCAN finite-difference Γ-point phonons with their ground state, with its SCF unconverged, 2 runs (40 atoms, 240 k-points, spin-polarised): 65 min to 13 h each on 16 vCPUs (Intel Xeon)."]}}